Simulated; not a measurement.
{"formula": "Zr4TiFe5", "space_group": "P4/mmm", "property": "magnetic ordering temperature, exchange couplings and magnons", "method": {"name": "r²SCAN linear response, with a classical Monte Carlo", "program": "The DFT code and UppASD 6.0.2"}, "notes": ["The spins are turned slightly, with all the electrons free to relax, and the energy is mapped on E = −Σ J e·e over pairs of unit vectors, so a positive J favours parallel spins.", "The Curie–Weiss temperature is much rougher than an ordering temperature, and can have the wrong sign where couplings compete.", "A coupling's neighbours are the number of such pairs that an atom of its first site has, on average.", "An element's sites are numbered as they come in the structure.", "The remaining notes are on the crystal's structure and ground state.", "r²SCAN puts the magnetic metals Cr, Fe and Co too low in energy beside many of their compounds, so one that has been made can seem unstable, most of all where that element is among its competing phases.", "r²SCAN can give a metal moments that are too large, or that the real one lacks, and can choose the wrong order."], "caution": "Some of these results are doubtful; see the notes after them.", "values": {"curie_temperature_K": 859, "mean_field_temperature_K": 1280, "curie_weiss_temperature_K": 1130, "model_keeps_the_order": true, "magnon_bandwidth_meV": 575, "mean_spins_by_hirshfeld_partitioning_μB": {"Fe1": 1.65, "Fe2": 1.99, "Fe3": 1.63}, "chief_couplings": [{"pair": "Fe2–Fe2", "distance_Å": 2.82, "neighbours": 1, "J_meV": 59.1}, {"pair": "Fe2–Fe2", "distance_Å": 3.19, "neighbours": 4, "J_meV": 50.4}, {"pair": "Fe1–Fe1", "distance_Å": 3.19, "neighbours": 4, "J_meV": 37.7}, {"pair": "Fe3–Fe3", "distance_Å": 3.19, "neighbours": 4, "J_meV": 36.9}, {"pair": "Fe1–Fe3", "distance_Å": 3.24, "neighbours": 2, "J_meV": 38.7}, {"pair": "Fe2–Fe3", "distance_Å": 3.28, "neighbours": 1, "J_meV": 44.8}]}, "structure": {"cell": {"a": 3.188, "c": 15.867}, "sites": [["Zr", "2g", 0, 0, 0.1953], ["Zr", "2g", 0, 0, 0.3982], ["Ti", "1a", 0, 0, 0], ["Fe", "1d", 0.5, 0.5, 0.5], ["Fe", "2h", 0.5, 0.5, 0.089], ["Fe", "2h", 0.5, 0.5, 0.2955]], "relaxed_in": "r²SCAN", "starting_structure": "a calculated one from the Alexandria database"}, "ground_state": {"method": "r²SCAN", "program": "dft", "energy_above_hull_meV_per_atom": 121, "magnetic_order": "ferrimagnetic"}, "notes_on_the_results": {"notes": ["In this calculation it is a metal. The moments on Zr1 (0.88 μB), Zr2 (0.84 μB) and Ti (1.26 μB) count as induced, and not as spins. Induced moments are by Hirshfeld's partitioning. The spins of Fe1, Fe2 and Fe3 are given the atoms' own moments, by Hirshfeld's partitioning, since the DFT code's figure for the moment that turns with each is much smaller, or of the other sign. The magnons depend on that choice, and are rough.", "All of one atom's couplings add up to: Fe1 +222, Fe2 +358, Fe3 +233 meV. The model fades them out between 12 and 24 Å, and each sum is of the faded ones, though the chief couplings are given whole.", "In the model this order is stable against every small turn, so no spiral, canting or other order lies lower.", "Near its ordering temperature its more weakly coupled spins have lost most of their order, which loosens the ties among the rest. So that temperature is from a second Monte Carlo, on a larger sample that is shaped for the stiffness left there. It is only an estimate, and may be the temperature at which the order spreads across one of that sample's layers.", "The magnons are from linear spin-wave theory without anisotropy, and the stiffness D of ħω = Dq² is 1550 meV Å², the geometric mean of three principal values that run from 1400 to 1700. That is an exchange stiffness A of 16 pJ/m. The stiffness is for the crystal's own net moment, which is 0.47 times the sum of the model's spins. With the two so far apart, neither stiffness is given as a value. The higher magnons would be broadened by the electrons' spin flips.", "The response is on a k-mesh of 648 points, with a smearing of 0.1 eV.", "A metal's distant couplings converge slowly. In our test on 142 metals of up to 16 atoms, by the force theorem, a k-mesh 1.5 times as fine, with the couplings faded out by 36 Å, changed the mean-field temperature by a median 1%. It changed those stiffnesses and magnon speeds that we would give as values by a median 3%, and one in ten by over 14%, and it reversed the order's stability against small turns in 9 of the metals."]}, "run_times": {"this_property": ["r²SCAN single point (10 atoms, 98 k-points, spin-polarised, light settings): 7 s on 4 vCPUs (Intel Xeon).", "r²SCAN single point with exchange couplings (10 atoms, 648 k-points, spin-polarised): 15 min on 8 vCPUs (Intel Xeon).", "UppASD, classical Heisenberg Monte Carlo temperature scan with the model's ground state and spin waves (5 spins and 4,531 couplings per cell, supercells of some thousands of spins): 10 min on 4 vCPUs (AMD EPYC).", "UppASD, classical Heisenberg Monte Carlo temperature scan on a larger sample (a supercell of some tens of thousands of spins): 12 min on 16 vCPUs (Intel Xeon).", "Together these used 5.8 vCPU-hours."]}}